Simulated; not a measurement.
{"formula": "Ag2MnSnS4", "space_group": "I-42m", "property": "orbital make-up of the electronic states", "method": {"name": "r²SCAN, with Löwdin's projections of the states", "program": "our DFT code", "known_error": "In our tests on 61 crystals, our DFT code and VASP agreed within 0.05 eV on a centre and 1 point on a share nine times in ten, but another choice of orbitals often changes a share by 10 to 60% of itself, and typically moves a centre by 0.1 eV, or by 0.3 for an early metal's d and 0.7 for a metal's p."}, "notes": ["Our DFT code projects the states on free atoms' orbitals, made orthogonal by Löwdin's method, and our own script averages over energy, so counts and shares are approximate.", "A shell's centre is the mean energy of the middle 80% of its filled states, over all its element's atoms, and its marks are the means around their 10% and 90% points. Its count includes its share of the bonds, so a formally empty shell has one too.", "Energies are from the valence-band top, and states are counted down to −12 eV, or −17 for Sn 5s, Sn 5p and S 3p. A shell may have gaps between its marks, so its centre is a mean and needn't be a level. Weight in a distant band can pull a mark far out, and the centre too.", "The shares of the highest filled and the lowest empty state are means over any states that are degenerate with them. Those within 0.3 eV can differ, since a flatter band nearby can outweigh that state.", "These states are calculated without spin–orbit coupling, which would split Sn 5p.", "The remaining notes are on the crystal's structure and ground state.", "r²SCAN can choose the wrong magnetic order, or give one to a crystal that really has none."], "caution": "Some of these results are doubtful; see the notes after them.", "structure": {"cell": {"a": 5.613, "c": 11.971}, "sites": [["Ag", "4d", 0, 0.5, 0.25], ["Mn", "2a", 0, 0, 0], ["Sn", "2b", 0, 0, 0.5], ["S", "8i", 0.2502, 0.2502, 0.1165]], "relaxed_in": "r²SCAN", "starting_structure": "a calculated one from the Alexandria database"}, "values": {"filled_shells": {"Ag 4d": {"electrons_per_atom": 9.8, "centre_eV": -3.08, "lower_mark_eV": -4.4, "upper_mark_eV": -1.3}, "Mn 3d": {"electrons_per_atom": 5.3, "centre_eV": -2.75, "lower_mark_eV": -4.3, "upper_mark_eV": -1.0}, "Sn 5s": {"electrons_per_atom": 1.2, "centre_eV": -8.86, "lower_mark_eV": -13.9, "upper_mark_eV": -5.6}, "Sn 5p": {"electrons_per_atom": 1.9, "centre_eV": null, "lower_mark_eV": null, "upper_mark_eV": -2.0}, "S 3p": {"electrons_per_atom": 4.9, "centre_eV": -3.16, "lower_mark_eV": -5.3, "upper_mark_eV": -0.7}}, "shares_within_0.3_eV_of_the_valence_band_top_percent": {"S 3p": 62, "Ag 4d": 24, "Mn 3d": 10, "Sn 5p": 1, "the rest": 3}, "shares_within_0.3_eV_of_the_conduction_band_bottom_percent": {"S 3p": 27, "Sn 5s": 21, "Mn 3d": 10, "Ag 4d": 2, "the rest": 40}, "shares_of_the_highest_filled_state_percent": {"S 3p": 62, "Ag 4d": 23, "Mn 3d": 12, "Sn 5s": 1, "the rest": 2}, "shares_of_the_lowest_empty_state_percent": {"Sn 5s": 21, "S 3p": 20, "Mn 3d": 7, "Ag 4d": 1, "the rest": 51}}, "ground_state": {"method": "r²SCAN", "program": "our DFT code", "energy_above_hull_meV_per_atom": 13, "magnetic_order": "antiferromagnetic"}, "notes_on_the_results": {"notes": ["Part of Sn 5p lies far down, among the s bands, which pull its lower mark down to −13.0 eV, and can pull its centre too, which comes out at −6.23 eV, so neither is given as a value.", "The rest of the states lies in shells that aren't named, such as most elements' outer s, or in no orbital, as between the atoms. At the conduction-band bottom it is so large that the named shells are a poor description. Most metals' empty p shells aren't projected on, so their neighbours' counts and shares take in part of that weight.", "The remaining notes are on the crystal's structure and ground state.", "The crystal lies 13 meV per atom above another structure of this formula, one built by analogy with a form of Ag₂ZnSnS₄, in space group I-4.", "Without a U, the gap in r²SCAN of a compound with moments on an open d shell can be several times too narrow."]}, "run_times": {"this_property": ["Our DFT code, r²SCAN single point with density of states (16 atoms, 6×6×6 k-mesh, 11×11×11 k-mesh for the density of states, spin-polarised): 4.8 min on 16 vCPUs (AMD EPYC)."]}}